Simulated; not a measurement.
{"formula": "Rb2Te2", "space_group": "Pbam", "property": "dielectric response", "method": {"name": "r²SCAN perturbation theory for the field, and r²SCAN+rVV10 finite displacements for the vibrations, at 0 K", "program": "dft", "known_error": "In our tests against measurements, in r²SCAN, electronic permittivities of main-group and closed-shell compounds were typically 4% too high (65 crystals), and static ones under 20 were 4% off (85, mostly measured at room temperature)."}, "notes": ["In our tests on crystals that have gaps under 1.5 eV and no Pb or Bi, the electronic permittivity was up to 40% off.", "The indices and the reflectance, at normal incidence, hold well below the gap and above the vibrations, and the polarisability is by Clausius and Mossotti's relation. A single permittivity is a mean over directions, and the single index and the reflectance follow from the mean electronic permittivity. The principal indices are listed lowest first, and the birefringence is their spread.", "Tensors have x along a and y in the plane of a and b, and a Born tensor is that of the atom at its site's listed position, with a row for each direction of the field.", "The listed frequencies are harmonic, at Γ and transverse, with each degenerate set given once. Stability away from Γ wasn't calculated.", "The values leave out spin–orbit coupling.", "The remaining notes are on the crystal's structure and ground state.", "Without spin–orbit coupling, a narrow gap in r²SCAN+rVV10 of a compound of Sb, Te, Hg or Tl can be too wide as well as too narrow."], "caution": "Some of these results are doubtful; see the notes after them.", "structure": {"cell": {"a": 5.774, "b": 11.036, "c": 4.845}, "sites": [["Rb", "4g", 0.1679, 0.1344, 0], ["Te", "4h", 0.1432, 0.3959, 0.5]], "relaxed_in": "r²SCAN+rVV10", "starting_structure": "a calculated one from the Materials Project"}, "values": {"static_permittivity": 9.22, "electronic_permittivity": 5.56, "ionic_permittivity": 3.66, "refractive_index": 2.36, "principal_refractive_indices": [1.982, 2.331, 2.706], "birefringence": 0.724, "reflectance_below_the_gap": 0.164, "electronic_polarisability_Å3_per_formula_unit": 22.2, "static_permittivity_tensor": [[8.29, 0, 0], [0, 13.1, 0], [0, 0, 6.28]], "electronic_permittivity_tensor": [[5.43, 0, 0], [0, 7.32, 0], [0, 0, 3.93]], "born_charges_e": [{"site": "Rb", "mean": 1.19, "tensor": [[1.15, -0.28, 0], [-0.04, 1.15, 0], [0, 0, 1.28]]}, {"site": "Te", "mean": -1.19, "tensor": [[-1.15, -0.63, 0], [-0.78, -1.15, 0], [0, 0, -1.28]]}], "infrared_active_frequencies_cm-1": [26, 54, 69, 72, 86, 91, 93], "permittivity_that_each_adds": [0.95, 0.03, 0.24, 0.7, 0.69, 0.27, 0.78], "other_optical_frequencies_cm-1": [44, 49, 56, 63, 64, 73, 76, 80, 85, 86, 95, 96, 161, 165], "highest_polar_longitudinal_frequency_cm-1": 118}, "ground_state": {"method": "r²SCAN+rVV10", "program": "dft", "energy_above_hull_meV_per_atom": 0, "magnetic_order": "none"}, "notes_on_the_results": {"notes": ["The least direct gap is only 1.25 eV in r²SCAN+rVV10, whose gaps are usually too narrow, so the electronic permittivity and the figures that grow with it may be too large. In our tests r²SCAN's ε∞ was 7% above measurement in GaAs, but 29% in Cu₂O, whose band edge has d states.", "Of the 3.66 that the ions add to the mean permittivity, 0.95 comes from the vibration at 26 cm⁻¹ (kinetic energy 76% Te and 24% Rb), 0.78 from that at 93 cm⁻¹ (60% Rb and 40% Te) and 0.70 from that at 72 cm⁻¹ (63% Rb and 37% Te). The polar vibrations' mean frequency, weighted by what each adds and taken over inverse squares, is 45 cm⁻¹.", "The lowest optical vibration's kinetic energy is 76% Te and 24% Rb, and the highest one's 99% Te.", "The structure's symmetry forbids piezoelectricity.", "The remaining notes are on the crystal's structure and ground state.", "Only estimates put some other structures of this formula higher, so one may still be lower. They rest on stored DFT results in the DFT code's r²SCAN, shifted by a fit to the scale of the DFT code's r²SCAN+rVV10. Only the shift depends on structures that a learned potential relaxed."]}, "run_times": {"this_property": ["r²SCAN+rVV10 finite-difference Γ-point phonons with their ground state (8 atoms, 80 k-points): 37 s on 16 vCPUs (AMD EPYC).", "r²SCAN DFPT permittivity and Born charges with their ground state (8 atoms, 80 k-points, further k-points of its own for the field's response): 47 s on 16 vCPUs (AMD EPYC).", "Together these used 22 vCPU-minutes."]}}